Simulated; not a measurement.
{"material": "amorphous Sn₇₉In₂₁ oxide", "nominal_atomic_percent": {"In": 7.25, "O": 65.46, "Sn": 27.29}, "how_its_cells_were_made": "The learned potential PET-MAD-S 1.6 cooled 6 melts of about 100 atoms (starting temperature 3300 to 3800 K) at 75 to 230 K/ps, with its pressure corrected to DFT's, to 45% of their starting temperature, and then to 300 K in a few ps. VASP, in r²SCAN+rVV10 without spin, then relaxed each glass's atoms and volume at 0 K. Springs kept the hot anions from pairing. So fast a quench leaves more disorder than a real glass has, and the composition may really crystallise or unmix.", "cell": "Number 6 of 6. One cell's values scatter about the glass's.", "atoms_in_the_cell": {"In": 8, "O": 68, "Sn": 28}, "structure": {"method": "A learned potential's quench, last relaxed in r²SCAN+rVV10 by our DFT code.", "cubic_cell_side_angstrom": 11.064, "positions_angstrom": {"In": [[0.43, 10.8, 8.62], [8.9, 4.66, 9.43], [1.24, 4.09, 8.83], [4.18, 10.93, 3.05], [3.09, 1.54, 7.03], [8.72, 4.38, 3.46], [9.42, 6.28, 6.16], [1.65, 5.25, 4.49]], "O": [[8.44, 2.64, 2.35], [6.85, 4.49, 10.12], [4.65, 9.2, 10.05], [1.94, 8.91, 4.61], [2.25, 5.96, 8.67], [10.7, 8.66, 10.06], [10.35, 3.64, 8.2], [4.78, 9.57, 4.58], [0.13, 6.8, 4.86], [2.13, 0.15, 3.57], [7.08, 10.58, 6.56], [10.84, 7.12, 7.44], [7.84, 7.65, 6.62], [1.24, 4.38, 6.36], [9.77, 6.38, 0.99], [1.49, 8.99, 8.09], [7.04, 10.93, 2.15], [1.81, 5.29, 0.94], [1.43, 10.5, 1.02], [2.88, 1.81, 1.64], [3.6, 10.57, 6.92], [9.07, 1.85, 6.5], [4.64, 1.4, 8.49], [5.53, 8.43, 7.52], [9.36, 10.87, 8.27], [8.61, 6.46, 4.03], [7.2, 5.47, 2.14], [4.57, 10.88, 1.0], [5.21, 5.55, 8.19], [5.95, 8.19, 1.46], [1.02, 1.56, 7.49], [3.11, 2.23, 5.03], [2.36, 3.88, 3.1], [10.72, 5.01, 2.9], [9.35, 4.23, 5.55], [10.08, 0.06, 1.88], [6.41, 10.82, 9.5], [0.85, 7.75, 2.01], [0.05, 2.23, 4.54], [10.78, 10.04, 6.28], [10.78, 1.07, 10.31], [9.58, 3.64, 0.08], [3.89, 4.96, 5.26], [11.0, 5.59, 9.92], [5.04, 3.59, 2.47], [2.33, 0.1, 9.79], [10.43, 9.13, 3.66], [7.05, 3.3, 4.49], [5.35, 1.33, 4.01], [7.58, 8.95, 4.09], [7.93, 5.15, 7.52], [5.64, 3.24, 6.59], [1.89, 3.19, 10.59], [8.68, 8.23, 1.95], [4.27, 5.68, 0.93], [4.74, 3.3, 10.87], [8.58, 0.41, 4.32], [7.89, 1.45, 0.01], [3.2, 8.91, 2.13], [0.35, 2.46, 1.64], [2.95, 6.5, 3.35], [2.33, 7.89, 10.73], [3.34, 3.61, 8.04], [8.11, 9.64, 10.85], [7.35, 2.54, 8.45], [5.67, 7.16, 4.59], [8.09, 6.84, 9.61], [2.79, 7.14, 6.2]], "Sn": [[9.11, 7.96, 10.95], [4.78, 3.3, 4.57], [0.89, 8.35, 6.23], [10.27, 7.11, 2.97], [9.02, 10.92, 6.24], [5.31, 3.28, 8.86], [1.63, 2.07, 3.42], [6.24, 9.91, 0.4], [6.76, 6.82, 8.11], [4.87, 10.35, 8.35], [8.03, 0.81, 9.28], [5.99, 4.59, 0.85], [3.23, 3.78, 1.17], [0.9, 7.35, 9.23], [2.75, 6.99, 1.43], [10.89, 2.88, 6.38], [1.49, 1.33, 0.17], [1.16, 9.61, 2.82], [3.46, 5.45, 7.16], [9.62, 1.73, 0.89], [3.71, 7.88, 4.53], [6.96, 7.34, 2.95], [6.42, 8.89, 5.7], [8.79, 10.05, 2.86], [7.65, 3.33, 6.53], [11.0, 4.77, 0.83], [7.18, 1.52, 3.36], [3.05, 9.75, 0.06]]}}, "density": {"method": "The volume that VASP's r²SCAN+rVV10 gave after the learned potential's quench.", "known_error": "It was 4% from the measured density (root mean square) in 45 oxide glasses and dense films.", "g_per_cm3": 6.53}, "thermal_conductivity": {"method": "Calculated by the harmonic theory of Allen and Feldman, in r²SCAN+rVV10 without spin, by our plane-wave PAW DFT code. That relaxed the cell's atoms again at its volume, to 0.003 eV/Å, and found its force constants by perturbation theory, at 500 eV and Γ. They were interpolated to 4×4×4 wavevectors, with the long-ranged forces of the Born charges. A mode's diffusivity sums its couplings to the others by the heat flux, and we gave that sum's delta function a Gaussian's standard deviation of 1 meV, which is four spacings of the lower half of the modes. The modes have Bose–Einstein statistics, and the structure is frozen at every temperature. Anharmonicity, the long free paths of sound waves, any electrons' heat and a film's interfaces are left out.", "known_error": "It usually reads low, and it failed its check on films. For about 55 bulk oxide glasses at room temperature, it gave a median 0.8 of the measured value, and 0.65 to 1.1 for eight in ten. About a quarter of those were measured as diffusivities, which we multiplied by our own heat capacities. For 19 oxide and nitride films the median was 0.8 too, but that range was 0.5 to 1.6, and it predicted the changes between one laboratory's films no better than assuming none. In–Zn and In–Ga–Zn oxides read 0.45 to 0.75, and no oxide of Hf or Zr could be checked. Other temperatures are nearly unchecked, and the cold values can be much lower still, as Si₃N₄'s was at 100 K.", "cautions": ["Some of these results are doubtful; see the notes after them."], "at_300_k_w_per_m_k": 0.795, "along_x_y_and_z_at_300_k_w_per_m_k": [0.778, 0.785, 0.821], "by_temperature_w_per_m_k": {"100 K": 0.437, "150 K": 0.579, "200 K": 0.678, "250 K": 0.747, "300 K": 0.795, "400 K": 0.853, "500 K": 0.885, "600 K": 0.904}, "notes_on_the_results": {"cautions": ["In this cell, some interpolated modes away from Γ are imaginary, and are left out."]}}, "dielectric_response": {"method": "Perturbation theory in r²SCAN+rVV10 by our DFT code, on a shifted 2×2×2 mesh, with the ions' part from the harmonic modes at Γ. One soft mode can dominate that part in a cell.", "known_error": "These weren't themselves checked against measurements. In 356 oxide cells both constants were a median 2% above those of a method in VASP, whose static constant erred by about 25% against measured oxides. That one was 1.6 to 1.8 times too high for five of nine films with much La or Zr, and only 0.4 to 0.6 of the four highest measured constants, those of Nb₂O₅, SrTa₂O₆, LaLuO₃ and a bismuth borate.", "electronic_dielectric_constant": 4.35, "static_dielectric_constant": 16.7, "mean_born_charges_e": {"In": 3.44, "O": -2.08, "Sn": 4.08}}, "notes_on_the_results": {"remarks": ["2 of the 6 melts showed Bragg peaks at first, and ended amorphous only when cooled again, faster."]}, "run_times": ["r²SCAN+rVV10 relaxation, perturbation theory with a field and Allen–Feldman sums in our DFT code (104 atoms): 682 s on 16 vCPUs (AMD EPYC)."]}